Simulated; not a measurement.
{"formula": "HfZn5", "space_group": "P-62m", "property": "optical response and colour of a metal", "method": {"name": "r²SCAN", "program": "dft", "known_error": "In our tests on 21 metals, its reflectance near 633 nm missed the measured one by 4 percentage points in the median, but by 19 to 28 in copper, TiN and AuAl₂, and in an earlier test by 38 in VN."}, "notes": ["The spectrum is that of independent particles, without local fields or spin–orbit coupling. The free electrons' damping isn't calculated, but taken as 0.1 eV. The transitions between bands are smeared by 0.1 eV, and their lifetimes, which would smooth peaks and dips, are left out.", "A reflectance is a flat surface's at normal incidence, and the colour is that of its mirror reflection in daylight. They and ε are means over polarisations. The film is free-standing and has that mean ε, and the sunlight is AM1.5G. The sphere is far smaller than the wavelength, and a value for a range is a mean over photon energy. The dip is the lowest clear local minimum from 390 to 750 nm, and its place is only rough.", "The lowest plasmon is taken as the first energy at which ε₁ rises through zero with an ε₂ under 2, or under 5 if that zero is sharp. The strongest peak of energy loss can lie far higher. Over 8 eV ε₁ often grazes zero, so the plasmon can be many eV wide, and another zero could have counted. Its energy hasn't been tested against measurement."], "caution": "The crystal's structure or ground state is in some doubt; see the notes after the results.", "values": {"unscreened_plasma_energy_of_free_electrons_eV": 3.93, "least_unscreened_plasma_energy_over_polarisations_eV": 3.77, "polarisation_of_plasmon_and_onset": "none, as they are those of the mean ε", "lowest_plasmon_eV": 12.95, "interband_onset_eV": null, "reflectance_percent": {"450 nm": 52, "550 nm": 55, "633 nm": 53, "650 nm": 52}, "permittivity_at_633_nm": {"ε1": 8.8, "ε2": 24}, "dip_in_reflectance": {"wavelength_nm": 410, "reflectance_percent": 47}, "interband_ε2": {"0.5 eV": 55, "0.75 eV": 39, "1 eV": 32, "1.25 eV": 28, "1.5 eV": 23, "2 eV": 24, "3 eV": 16, "5 eV": 13}, "colour_CIELAB": {"L*": 79, "a*": -2, "b*": 2, "C*": 3}, "sunlight_absorbed_by_an_opaque_piece_percent": 44, "daylight_through_a_10_nm_film_percent": 18, "width_of_hyperbolic_range_eV": 0.0, "absorption_of_a_small_sphere_in_water_um2_per_um3": {"400 to 700 nm": 12, "700 to 1350 nm": 5.3}, "mean_interband_ε2_from_800_to_2500_nm": 34}, "structure": {"cell": {"a": 5.078, "c": 4.076}, "sites": [["Hf", "1a", 0, 0, 0], ["Zn", "2c", "1/3", "2/3", 0], ["Zn", "3g", 0.4706, 0, 0.5]], "relaxed_in": "r²SCAN", "starting_structure": "a calculated one from the Alexandria database"}, "ground_state": {"method": "r²SCAN", "program": "dft", "energy_above_hull_meV_per_atom": 87, "magnetic_order": "none"}, "notes_on_the_results": {"notes": ["The free electrons' plasma energy is 3.93 eV (4.0 across c and 3.8 along c). The mean ε₁ first rises through zero at 1.07 eV, but with an ε₂ of 32 that is too damped to count as a plasmon. The lowest zero that is sharp, or has little loss, is the plasmon at 12.95 eV.", "Up to 8 eV, the mean ε₂ of the transitions between bands has local peaks of 25 at 2.1 eV and 20 at 3.6 eV. It is already over 1 at 0.3 eV, the lowest energy that is looked at, so no onset is given. A clear window, in which it stays under 1 just above the plasmon, is looked for only where the plasmon lies under 5 eV.", "At 633 nm, depending on the polarisation, it reflects 52% across c and 54% along c, a contrast of 2 points.", "The absorption of a small sphere of it in water has no strong, clear peak between 0.5 and 5 eV, but rises to 35 μm² per μm³ by 5 eV. The sphere's plasmon needs ε₁ near −3.5 and a small ε₂.", "From 1.00 eV to 1.59 eV, ε₁ is negative for one polarisation and positive for another, and that is the widest of several such stretches. But to count as hyperbolic it has to be larger in size than ε₂ in both, and no such range is 0.05 eV wide. Within that stretch it comes nearest at 1.10 eV, where ε is 1.8 + 29i across c and −2.4 + 36i along c.", "The remaining notes are on the crystal's structure and ground state.", "Another structure of this formula, one from Alexandria in space group Cmmm, lies 36 meV per atom below the crystal."]}, "run_times": {"this_property": ["r²SCAN single point with independent-particle optics (6 atoms, 891 k-points, 78 bands, k·p interpolation between the k-points): 42 s on 4 vCPUs (Intel Xeon)."]}}